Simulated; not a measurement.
{"formula": "La4GeSiN", "space_group": "Cmcm", "property": "orbital make-up of the electronic states", "method": {"name": "r²SCAN, with Löwdin's projections of the states", "program": "our DFT code", "known_error": "In our tests on 61 crystals, our DFT code and VASP agreed within 0.05 eV on a centre and 1 point on a share nine times in ten, but another choice of orbitals often changes a share by 10 to 60% of itself, and typically moves a centre by 0.1 eV, or by 0.3 for an early metal's d and 0.7 for a metal's p."}, "notes": ["Our DFT code projects the states on free atoms' orbitals, made orthogonal by Löwdin's method, and our own script averages over energy, so counts and shares are approximate.", "A shell's centre is the mean energy of the middle 80% of its filled states, over all its element's atoms, and its marks are the means around their 10% and 90% points. Its count includes its share of the bonds, so a formally empty shell has one too.", "What a shell has below the lowest energy that is counted, as in the 2s bands of N, O and F, is left out, so its count can be short.", "Energies are from the Fermi level, and states are counted down to −12 eV, or −17 for Ge 4s. A shell may have gaps between its marks, so its centre is a mean and needn't be a level. Weight in a distant band can pull a mark far out, and the centre too.", "Densities of states are of both spins, and are converged to about 5%, except beside narrow peaks and in dips. Those at the Fermi level are averaged over about 0.1 eV, so beside a steep edge they take in its tail.", "The rest of the states lies in shells that aren't named, such as most elements' outer s, or in no orbital, as between the atoms. Most metals' empty p shells aren't projected on, so their neighbours' counts and shares take in part of that weight.", "The d shell of La is wide enough to take in part of the neighbours' states, so its weight in the filled states and at the Fermi level can be too high.", "The f shell of La is empty in the free atom, so its count is mixed in from other states, and its weight in the filled states and at the Fermi level depends much on the projection."], "caution": "The crystal's structure or ground state is in some doubt; see the notes after the results.", "structure": {"cell": {"a": 6.875, "b": 16.37, "c": 6.882}, "sites": [["La", "4c", 0, 0.0703, 0.25], ["La", "4c", 0, 0.4229, 0.25], ["La", "8d", 0.25, 0.25, 0], ["Ge", "4c", 0, 0.6142, 0.25], ["Si", "4c", 0, 0.8866, 0.25], ["N", "4c", 0, 0.2712, 0.25]], "relaxed_in": "r²SCAN", "starting_structure": "a calculated one from the Alexandria database"}, "values": {"filled_shells": {"La 5d": {"electrons_per_atom": 1.8, "centre_eV": -2.21, "lower_mark_eV": -5.7, "upper_mark_eV": -0.6}, "La 4f": {"electrons_per_atom": 0.2, "centre_eV": -1.88, "lower_mark_eV": -4.0, "upper_mark_eV": -0.4}, "Ge 4s": {"electrons_per_atom": 1.4, "centre_eV": -7.85, "lower_mark_eV": -8.1, "upper_mark_eV": -7.4}, "Ge 4p": {"electrons_per_atom": 3.1, "centre_eV": -1.64, "lower_mark_eV": -2.5, "upper_mark_eV": -0.9}, "Si 3p": {"electrons_per_atom": 3.1, "centre_eV": -1.71, "lower_mark_eV": -2.5, "upper_mark_eV": -1.0}, "N 2p": {"electrons_per_atom": 3.8, "centre_eV": -3.28, "lower_mark_eV": -4.2, "upper_mark_eV": -2.0}}, "states_at_the_fermi_level_per_eV_per_atom": 0.46, "mean_states_per_eV_per_atom_in_ranges_from_the_fermi_level": {"−1.5 to 0 eV": 0.53, "−0.3 to 0 eV": 0.36, "0 to 0.3 eV": 0.78, "0 to 1.5 eV": 1.26}, "shares_at_the_fermi_level_percent": {"La 5d": 78, "La 4f": 9, "Si 3p": 4, "Ge 4p": 4, "N 2p": 1, "the rest": 4}, "states_at_the_fermi_level_per_eV_per_atom_of_its_element": {"La 5d": 0.63, "La 4f": 0.073, "Ge 4s": 0.005, "Ge 4p": 0.11, "Si 3p": 0.13, "N 2p": 0.042}}, "ground_state": {"method": "r²SCAN", "program": "our DFT code", "energy_above_hull_meV_per_atom": 62, "magnetic_order": "ferromagnetic", "kind_of_order_is_decided_in_this_method": false}, "notes_on_the_results": {"notes": ["Within 1.5 eV of the Fermi level the density of states, per eV and atom and averaged over about 0.1 eV, is highest (4.24) at the upper end of that range. Within 1.5 eV of the Fermi level it is lowest (0.10) at −0.50 eV.", "The remaining notes are on the crystal's structure and ground state.", "The magnetic order is undecided, since a rougher run with opposed spins, which are slight within the atomic spheres, ended near or below parallel spins and wasn't followed up. DFT often gives a metal weak moments that the real one lacks, so this one's may not be real."]}, "run_times": {"this_property": ["Our DFT code, r²SCAN single point with density of states (14 atoms, 180 k-points, 1,210-point k-mesh for the density of states, spin-polarised): 2.3 min on 16 vCPUs (AMD EPYC)."]}}